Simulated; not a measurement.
{"formula": "CaMo2O4", "space_group": "Pmmn", "property": "a calculation that gave no result", "of": {"calculation": "magnetocrystalline anisotropy", "settings": {"functional": "r2SCAN", "self-consistent": false}}, "method": {"name": "magnetocrystalline anisotropy, for the crystal as relaxed in r²SCAN+U (U = 2.7 eV on Mo)", "program": "dft"}, "notes": ["The remaining notes are on the crystal's structure and ground state.", "The gap in r²SCAN+U may be too narrow, but a U on Mo or W can also open a gap in a crystal that is really a metal.", "r²SCAN+U can choose the wrong magnetic order, or give one to a crystal that really has none."], "caution": "The crystal's structure or ground state is in some doubt; see the notes after the results.", "structure": {"origin_choice": 2, "cell": {"a": 6.117, "b": 11.341, "c": 5.422}, "sites": [["Ca", "2a", 0.25, 0.25, 0.1504], ["Ca", "2b", 0.25, 0.75, 0.4701], ["Mo", "4c", 0, 0, 0], ["Mo", "4e", 0.25, 0.0117, 0.5161], ["O", "4e", 0.25, 0.1083, 0.8502], ["O", "4e", 0.25, 0.593, 0.1949], ["O", "8g", 0.0035, 0.6078, 0.6686]], "relaxed_in": "r²SCAN+U (U = 2.7 eV on Mo)", "starting_structure": "a calculated one from the Materials Project"}, "ground_state": {"method": "r²SCAN+U", "program": "dft", "energy_above_hull_meV_per_atom": 60, "magnetic_order": "antiferromagnetic"}, "notes_on_the_results": {"notes": ["The anisotropy is not settled, since second variation couldn't be solved, and self-consistent runs alone aren't made for an order of so low a symmetry. The finest k-mesh has 24 points, with a smearing of 0.05 eV.", "The remaining notes are on the crystal's structure and ground state.", "The crystal lies 60 meV per atom above another structure of this formula, one from the Materials Project in space group Pnma.", "In its magnetic order, a distortion shifts atoms by up to 0.09 Å, which is averaged out in the structure that is given.", "A U works against bonds between atoms of Mo or W, and favours moments in their place: in our tests with r²SCAN, it removed the pairs of MoO₂'s measured structure, and took the real La₂Mo₂O₇ from 9 to 67 meV per atom above the hull. Here such atoms have moments and lie near enough to bond, so those moments, the structure and any gap may be false, and the crystal may seem more stable than it is."]}, "run_times": {"this_calculation": ["r²SCAN single point with force-theorem magnetic anisotropy, stopped by an error (28 atoms, 24 k-points, spin-polarised): 85 s on 16 vCPUs (AMD EPYC).", "r²SCAN single point (28 atoms, 24 k-points, spin-polarised): 29 s on 16 vCPUs (AMD EPYC).", "pymatgen, Ewald sums of magnetic dipoles: 1 s on 4 vCPUs (AMD EPYC).", "Together these used 30 vCPU-minutes."]}}